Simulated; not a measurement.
{"formula": "La15Ge9O", "space_group": "P6_3mc", "property": "orbital make-up of the electronic states", "method": {"name": "r²SCAN, with Löwdin's projections of the states", "program": "our DFT code", "known_error": "In our tests on 61 crystals, our DFT code and VASP agreed within 0.05 eV on a centre and 1 point on a share nine times in ten, but another choice of orbitals often changes a share by 10 to 60% of itself, and typically moves a centre by 0.1 eV, or by 0.3 for an early metal's d and 0.7 for a metal's p."}, "notes": ["Our DFT code projects the states on free atoms' orbitals, made orthogonal by Löwdin's method, and our own script averages over energy, so counts and shares are approximate.", "A shell's centre is the mean energy of the middle 80% of its filled states, over all its element's atoms, and its marks are the means around their 10% and 90% points. Its count includes its share of the bonds, so a formally empty shell has one too.", "What a shell has below the lowest energy that is counted, as in the 2s bands of N, O and F, is left out, so its count can be short.", "Energies are from the Fermi level, and states are counted down to −12 eV, or −17 for Ge 4s. A shell may have gaps between its marks, so its centre is a mean and needn't be a level. Weight in a distant band can pull a mark far out, and the centre too.", "Densities of states are of both spins, and are converged to about 5%, except beside narrow peaks and in dips. Those at the Fermi level are averaged over about 0.1 eV, so beside a steep edge they take in its tail.", "The rest of the states lies in shells that aren't named, such as most elements' outer s, or in no orbital, as between the atoms. Most metals' empty p shells aren't projected on, so their neighbours' counts and shares take in part of that weight.", "The d shell of La is wide enough to take in part of the neighbours' states, so its weight in the filled states and at the Fermi level can be too high.", "The f shell of La is empty in the free atom, so its count is mixed in from other states, and its weight in the filled states and at the Fermi level depends much on the projection."], "caution": "The crystal's structure or ground state is in some doubt; see the notes after the results.", "structure": {"cell": {"a": 15.453, "c": 7.052}, "sites": [["La", "6c", 0.0818, 0.9182, 0], ["La", "6c", 0.2542, 0.7458, 0.4214], ["La", "6c", 0.4123, 0.5877, 0.9721], ["La", "12d", 0.0195, 0.3445, 0.7128], ["Ge", "6c", 0.1327, 0.8673, 0.4392], ["Ge", "6c", 0.2, 0.8, 0.0002], ["Ge", "6c", 0.467, 0.533, 0.4443], ["O", "2b", "1/3", "2/3", 0.204]], "relaxed_in": "r²SCAN", "starting_structure": "a calculated one from the Materials Project"}, "values": {"filled_shells": {"La 5d": {"electrons_per_atom": 2.0, "centre_eV": -1.77, "lower_mark_eV": -6.0, "upper_mark_eV": -0.3}, "La 4f": {"electrons_per_atom": 0.1, "centre_eV": -1.31, "lower_mark_eV": -4.3, "upper_mark_eV": -0.2}, "Ge 4s": {"electrons_per_atom": 1.4, "centre_eV": -7.84, "lower_mark_eV": -8.2, "upper_mark_eV": -7.0}, "Ge 4p": {"electrons_per_atom": 3.0, "centre_eV": -1.69, "lower_mark_eV": -2.7, "upper_mark_eV": -0.8}, "O 2p": {"electrons_per_atom": 4.8, "centre_eV": -5.01, "lower_mark_eV": -5.1, "upper_mark_eV": -4.6}}, "states_at_the_fermi_level_per_eV_per_atom": 0.58, "mean_states_per_eV_per_atom_in_ranges_from_the_fermi_level": {"−1.5 to 0 eV": 0.79, "−0.3 to 0 eV": 0.62, "0 to 0.3 eV": 0.76, "0 to 1.5 eV": 1.04}, "shares_at_the_fermi_level_percent": {"La 5d": 76, "Ge 4p": 9, "La 4f": 7, "Ge 4s": 1, "the rest": 7}, "states_at_the_fermi_level_per_eV_per_atom_of_its_element": {"La 5d": 0.73, "La 4f": 0.067, "Ge 4s": 0.01, "Ge 4p": 0.15, "O 2p": 0.027}}, "ground_state": {"method": "r²SCAN", "program": "our DFT code", "energy_above_hull_meV_per_atom": 33, "magnetic_order": "ferromagnetic", "kind_of_order_is_decided_in_this_method": false}, "notes_on_the_results": {"notes": ["Within 1.5 eV of the Fermi level the density of states, per eV and atom and averaged over about 0.1 eV, is highest (1.67) at the upper end of that range. Within 1.5 eV of the Fermi level it is lowest (0.37) at −0.45 eV.", "The remaining notes are on the crystal's structure and ground state.", "The magnetic order is undecided, since a rougher run with opposed spins, which are slight within the atomic spheres, ended near or below parallel spins and wasn't followed up. DFT often gives a metal weak moments that the real one lacks, so this one's may not be real."]}, "run_times": {"this_property": ["Our DFT code, r²SCAN single point with density of states (50 atoms, 45 k-points, 250-point k-mesh for the density of states, spin-polarised): 28 min on 16 vCPUs (AMD EPYC)."]}}